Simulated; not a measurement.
{"formula": "ScPd2Ga", "space_group": "Fm-3m", "property": "phonon spectrum", "method": {"name": "harmonic phonons by finite displacements in r²SCAN", "program": "Our DFT code for the forces and phonopy 4.13 for the interpolation, with our own scripts for the force constants and sums", "known_error": "In our tests of r²SCAN, 11 of 136 crystals with a measured structure had an imaginary mode, and in 7 crystals whose lowest mode was at 20i to 73i cm⁻¹, VASP's lay within 9 cm⁻¹ of it."}, "notes": ["The force constants are from frozen waves at 6 distinct wavevectors, on a superlattice that is at least 12 Å across. The softest waves were calculated again with more k-points.", "The electrons are smeared by 0.15 eV, which weakens any anomaly that comes from the Fermi surface.", "The zone's boundary is listed only where a wave doubles the cell.", "In a metal an imaginary mode can depend on the functional: in our test on a compound without moments, one of about 70i cm⁻¹ in r²SCAN was a real 75 in PBEsol.", "The k-points can move a metal's low modes far: in our tests a denser mesh raised one by half in one metal, and made a large imaginary one real in another.", "The dispersion's lines are in the reciprocal axes of the conventional cell, and run from Γ up to the wave that doubles the primitive cell. A point with * is interpolated, which is least sure for the lowest branches, and can make a real mode imaginary. A mode with * that lies below the lowest calculated one may be the interpolation's own error.", "A negative frequency is an imaginary one.", "Wavevectors q are in the reciprocal axes of the conventional cell."], "caution": "Some of these results are doubtful; see the notes after them.", "structure": {"cell": {"a": 6.336}, "sites": [["Sc", "4a", 0, 0, 0], ["Pd", "8c", 0.25, 0.25, 0.25], ["Ga", "4b", 0.5, 0.5, 0.5]], "relaxed_in": "r²SCAN", "starting_structure": "a measured one from the Crystallography Open Database"}, "values": {"has_imaginary_modes": true, "most_imaginary_frequency_cm-1": -27, "most_imaginary_at": "q = (1/2, 1/2, 0)", "highest_frequency_cm-1": 256, "optical_frequencies_at_gamma_cm-1": [95, 95, 95, 146, 146, 146, 234, 234, 234], "frequencies_at_zone_boundary_cm-1": {"L": [29, 29, 77, 77, 96, 101, 149, 149, 153, 223, 223, 242], "X": [69, 69, 93, 94, 94, 123, 131, 137, 137, 225, 225, 256]}, "dispersion_cm-1": {"(ζ, 0, 0)": {"ζ = 0": [0, 0, 0, 95, 95, 95, 146, 146, 146, 234, 234, 234], "ζ = 1/4*": [31, 31, 46, 87, 94, 94, 146, 146, 146, 232, 232, 234], "ζ = 1/2": [54, 54, 76, 85, 93, 93, 143, 144, 144, 228, 228, 239], "ζ = 3/4*": [65, 65, 85, 94, 94, 117, 131, 139, 139, 225, 225, 250], "ζ = 1": [69, 69, 93, 94, 94, 123, 131, 137, 137, 225, 225, 256]}, "(ζ, ζ, 0)": {"ζ = 0": [0, 0, 0, 95, 95, 95, 146, 146, 146, 234, 234, 234], "ζ = 1/4*": [-28, 41, 73, 86, 87, 95, 145, 146, 147, 230, 231, 233], "ζ = 5/12*": [-33, 57, 81, 82, 86, 104, 140, 147, 149, 226, 231, 235], "ζ = 1/2": [-27, 65, 81, 83, 89, 105, 137, 147, 151, 225, 234, 237], "ζ = 3/4*": [50, 83, 85, 89, 96, 106, 128, 142, 150, 226, 234, 249], "ζ = 1": [69, 69, 93, 94, 94, 123, 131, 137, 137, 225, 225, 256]}, "(ζ, ζ, ζ)": {"ζ = 0": [0, 0, 0, 95, 95, 95, 146, 146, 146, 234, 234, 234], "ζ = 1/8*": [5, 5, 53, 92, 92, 92, 146, 146, 146, 232, 232, 233], "ζ = 1/4*": [13, 13, 77, 86, 86, 100, 146, 147, 147, 228, 228, 234], "ζ = 3/8*": [23, 23, 79, 79, 86, 107, 148, 148, 149, 224, 224, 239], "ζ = 1/2": [29, 29, 77, 77, 96, 101, 149, 149, 153, 223, 223, 242]}}, "density_of_states": {"bin_width_cm-1": 20, "percent_of_modes": [1, 3, 6, 9, 22, 8, 7, 18, 0, 0, 0, 20, 5], "percent_imaginary": 1.6}, "mean_frequency_cm-1": null, "zero_point_energy_meV_per_atom": null, "vibrational_entropy_J_per_K_mol_atoms": null, "isochoric_heat_capacity_J_per_K_mol_atoms": null}, "ground_state": {"method": "r²SCAN", "program": "our DFT code", "energy_above_hull_meV_per_atom": 0, "magnetic_order": "none"}, "notes_on_the_results": {"notes": ["There are imaginary modes at 1 of the 6 wavevectors that were calculated. The lowest calculated mode is 27i cm⁻¹ at q = (1/2, 1/2, 0). It has 78% of its kinetic energy on Pd, 11% on Ga and 11% on Sc, and moves the atoms mostly across the wavevector. Pd moves furthest. So the crystal, as calculated, would distort at 0 K, unless zero-point motion prevents it. Heat can make such a structure stable, which harmonic phonons can't show.", "The sums over the modes don't count as values, since they need every mode to be real. With every imaginary mode, which is 1.6% of all, taken as a real one of the same size, the sums over the zone give a mean frequency of 132 cm⁻¹, a zero-point energy of 24.6 meV per atom, and at 298 K an entropy of 40.6 and a heat capacity of 23.9 J/(K·mol of atoms). The lowest gap in the spectrum runs from 156 to 223 cm⁻¹.", "The remaining notes are on the crystal's structure and ground state.", "Learned potentials relaxed some other structures of this formula and put them higher, and DFT didn't calculate them, so one may still be lower."]}, "run_times": {"this_property": ["Our DFT code, r²SCAN single point, 2 runs (4 atoms): 11 s (3,456 k-points) and 15 s (20×20×20 k-mesh) on 4 vCPUs (AMD EPYC).", "Our DFT code, r²SCAN single point, 13 runs: from 29 s (4 atoms, 3,456 k-points) to 3.5 min (16 atoms, 2,000 k-points) on 16 vCPUs (AMD EPYC), summing to 22 min.", "phonopy, phonon spectrum and thermal properties from given force constants (4 atoms): 2 s on 4 vCPUs (AMD EPYC).", "phonopy, phonon density of states from given force constants (4 atoms): 1 s on 4 vCPUs (AMD EPYC).", "phonopy, phonon dispersion from given force constants (4 atoms): 2 s on 4 vCPUs (AMD EPYC).", "Together these used 5.9 vCPU-hours."]}}